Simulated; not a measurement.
{"property": "local vibrational modes of a defect", "host": "germanium", "formula": "Ge", "defect": "Si on a site of Ge paired with an interstitial F", "symbol": "Si_Ge–F_i", "charge": "+1", "space_group_of_the_host": "Fd-3m", "series": ["Local modes of an interstitial F paired with another defect, in germanium", "Local modes of Si_Ge–F_i in germanium, by charge", "Local modes of Si_Ge–F_i(+1) across hosts"], "method": "Every value is calculated by DFT, and not measured, in the plane-wave PAW program VASP 6.6.1, and is in the meta-GGA r²SCAN unless it's under another method's name. The cell has 64 sites, on the measured lattice (at 298 K, doi:10.1107/S0021889875010965), with a shifted 2×2×2 k-mesh, a cutoff of 500 eV and the PAW files F_GW_new, Ge_d and Si. Its charge has a uniform background, and its forces no correction for that. Each run began with a rough one in PBEsol, from neutral atoms, whose mismatch in charge can set off a BRMIX warning there. The form and spin that it starts from were the lowest at this charge in HSE06, in a search of many sites, shapes and spins in our DFT code, on an earlier build, in which this charge is stable for some Fermi levels. That leaves out states whose carrier spreads into the host's bands. Such a search misses a lower form in about 4% of cases. r²SCAN relaxed that start, and moved each light atom (F#2 and Si#1) by ±0.02 Å along three axes. The other force constants began as the perfect supercell's in r²SCAN, with guessed springs for new bonds. Those that a local mode needs were then calculated, by further moves along it, until at least 95% of it lay along calculated moves. That analysis is by our own code. To compare methods, r²SCAN, the screened hybrid HSE06 and the GGAs PBEsol and RPBE were each set to relax the defect in a cell of 64 sites with one k-point, and to move it there along the highest of those modes, up to three (only the highest of a degenerate set), allowing for a small change in their shape. All keep that one lattice. Each method's own would change its values. There is no dispersion term, spin–orbit coupling, temperature or zero-point expansion of the lattice.", "lab_check": "For modes of heavier atoms, r²SCAN passed a check against 45 measured lines in semiconductors, with none in an oxide. It found no mode for one. Its harmonic values of the rest were 2.0% off on average and 9% at worst, and its changes between defects in one host were 8% off, with the right sign in 269 of the 270 that were over 3%. HSE06 was about 2% off, and PBEsol and RPBE 3 to 4% too low. Over both H and heavier atoms, 45 isotope shifts were 4.6% off. Most of the measured lines were read in abstracts, reviews and tables, and no mode in a gap of the host's bands was among them.", "known_error": "No larger cell was tried in this host. In silicon, a cell of this size with this k-mesh mostly gave wavenumbers up to 3% lower than one of 216 sites, and another structure for H beside Pt or Ag. Harder PAW files at 950 eV changed 115 defects' modes by 0.5% on average and 7% at most. Moving every atom changed three defects' by at most 0.2%. A mode near a band's edge can count as local in one cell and not in another, and one can be missed if it's weakly localised, above all in a gap, or if it lies mostly on a displaced neighbour. Under 1,000 cm⁻¹ HSE06's values, which come from its forces, are now and then rough. ", "definitions": "A local mode here lies outside the perfect crystal's phonon bands (over 1% above their top, or in a gap and 2.5% clear of them), and has at least 30% of its kinetic energy on the light atoms and their neighbours. The defect's other atoms may have modes of their own, which are given apart, and only where they were calculated and lie over 2% above the bands. The point group is that of the atoms within about 3 Å of the defect, to 0.05 Å. Modes that it makes degenerate are given as one, at their mean, since the cell's shape and its k-points can split them, and can lower the point group too. Wavenumbers are harmonic unless they're called anharmonic, and are for each element's commonest isotope. Whether a mode shows in infrared absorption or Raman scattering isn't calculated. A light atom's force constants and own wavenumbers are with every other atom held, along its three principal axes, and aren't lines of a spectrum. Its quartiles are those of the wavenumbers among which its kinetic energy along that axis is shared once all atoms move. Inside the host's bands these are rough, since they rest mostly on the perfect crystal's force constants, and are no sharp lines. A small v is a vacancy.", "notes": ["In the search this charge was not stable in r²SCAN, so it may not occur in equilibrium."], "structure_in_r²SCAN": {"shape": "One Si lies 0.49 Å from a 4-fold site of Ge, with 1 F at 1.69 Å and 3 Ge at 2.37 Å. One F lies between the sites, with 1 Si at 1.69 Å and 1 Ge at 1.99 Å. Those two atoms are 1.69 Å apart.", "point_group": "C1", "atoms_Å": {"Si#1": "0.000 0.000 0.000", "F#2": "0.982 1.161 0.733", "Ge#3": "2.092 2.056 2.128", "Ge#4": "-1.155 -1.179 1.705", "Ge#5": "1.653 -1.238 -1.169", "Ge#6": "-1.253 1.608 -1.217"}, "largest_force_left_eV/Å": 0.004}, "electrons_in_r²SCAN": {"net_spin_μB": 0, "least_gap_within_one_spin_at_the_k_point_eV": 0.67, "energies_of_other_net_spins_above_it_unrelaxed_with_64_sites_and_one_k_point_eV": {"2 μB": 0.96}}, "top_of_the_host's_phonon_bands_in_r²SCAN": "297 cm⁻¹, from the force constants of a perfect cell of 216 sites.", "local_modes": [{"r²SCAN_wavenumber_cm⁻¹": 641, "degeneracy": 1, "lies": "116% above the host's phonon bands", "motion": "It's shared by Si#1 and F#2.", "shares_of_its_kinetic_energy": {"F#2": 0.65, "Si#1": 0.35}, "moves_for_a_longest_of_1": {"Si#1": "-0.35 -0.42 -0.26", "F#2": "0.58 0.65 0.48"}, "changes_of_bonds_with_those_moves": {"Si#1–F#2": 1.6, "F#2–Ge#3": -0.95, "Si#1–Ge#5": -0.11, "Si#1–Ge#4": -0.21}, "direction_of_F#2's_move": "7° from a ⟨111⟩ direction", "isotopes_in_r²SCAN": [{"change": "³⁰Si in place of ²⁸Si at Si#1", "wavenumber_cm⁻¹": 634, "shift_cm⁻¹": -7.4}], "by_method_with_64_sites_and_one_k_point_cm⁻¹": {"r²SCAN": 646, "HSE06": 652, "PBEsol": 603, "RPBE": 601}, "methods'_range_as_%_of_their_mean": 8.1}, {"r²SCAN_wavenumber_cm⁻¹": 414, "degeneracy": 1, "lies": "40% above the host's phonon bands", "motion": "Si#1 moves to and fro between Ge#5 and Ge#6, lengthening one distance as it shortens the other: an asymmetric stretch.", "shares_of_its_kinetic_energy": {"Si#1": 0.8, "Ge#6": 0.12, "Ge#5": 0.05}, "moves_for_a_longest_of_1": {"Si#1": "0.54 -0.78 0.33", "F#2": "-0.08 -0.01 -0.09", "Ge#4": "0.01 0.06 -0.07", "Ge#5": "-0.12 0.09 0.04", "Ge#6": "-0.12 0.17 -0.10"}, "changes_of_bonds_with_those_moves": {"F#2–Ge#3": 0.12, "Si#1–Ge#5": -0.77, "Si#1–Ge#4": -0.44, "Si#1–Ge#6": 1.21}, "direction_of_Si#1's_move": "19° from a ⟨111⟩ direction", "isotopes_in_r²SCAN": [{"change": "³⁰Si in place of ²⁸Si at Si#1", "wavenumber_cm⁻¹": 403, "shift_cm⁻¹": -11.2}], "by_method_with_64_sites_and_one_k_point_cm⁻¹": {"r²SCAN": 417, "HSE06": 422, "PBEsol": 405, "RPBE": 415}, "methods'_range_as_%_of_their_mean": 4.3}, {"r²SCAN_wavenumber_cm⁻¹": 412, "degeneracy": 1, "lies": "39% above the host's phonon bands", "motion": "Si#1 moves to and fro between Ge#5 and Ge#4, lengthening one distance as it shortens the other: an asymmetric stretch.", "shares_of_its_kinetic_energy": {"Si#1": 0.8, "Ge#4": 0.11, "Ge#5": 0.08}, "moves_for_a_longest_of_1": {"Si#1": "0.62 0.09 -0.78", "F#2": "0.02 0.03 0.12", "Ge#4": "-0.10 -0.08 0.19", "Ge#5": "-0.15 0.07 0.10", "Ge#6": "-0.01 -0.02 0.04"}, "changes_of_bonds_with_those_moves": {"F#2–Ge#3": -0.12, "Si#1–Ge#5": -0.95, "Si#1–Ge#4": 1.13, "Si#1–Ge#6": -0.17}, "direction_of_Si#1's_move": "9° from a ⟨110⟩ direction", "isotopes_in_r²SCAN": [{"change": "³⁰Si in place of ²⁸Si at Si#1", "wavenumber_cm⁻¹": 401, "shift_cm⁻¹": -11.0}], "by_method_with_64_sites_and_one_k_point_cm⁻¹": {"r²SCAN": 407, "HSE06": 412, "PBEsol": 394, "RPBE": 405}, "methods'_range_as_%_of_their_mean": 4.5}, {"r²SCAN_wavenumber_cm⁻¹": 330, "degeneracy": 1, "lies": "11% above the host's phonon bands", "shares_of_its_kinetic_energy": {"Si#1": 0.44, "F#2": 0.28, "Ge#3": 0.13, "Ge#6": 0.06, "Ge#5": 0.03}, "moves_for_a_longest_of_1": {"Si#1": "-0.57 -0.58 -0.59", "F#2": "-0.52 -0.30 -0.75", "Ge#3": "0.18 0.12 0.25", "Ge#4": "0.06 0.07 0.00", "Ge#5": "-0.01 0.12 0.10", "Ge#6": "0.16 0.01 0.16"}, "changes_of_bonds_with_those_moves": {"Si#1–F#2": 0.15, "F#2–Ge#3": 1.28, "Si#1–Ge#5": -0.31, "Si#1–Ge#4": -0.21, "Si#1–Ge#6": -0.37}, "direction_of_Si#1's_move": "1° from a ⟨111⟩ direction", "isotopes_in_r²SCAN": [{"change": "³⁰Si in place of ²⁸Si at Si#1", "wavenumber_cm⁻¹": 325, "shift_cm⁻¹": -5.0}]}], "light_atoms_in_r²SCAN": [{"atom": "F#2", "neighbours_Å": {"Si#1": 1.688, "Ge#3": 1.994}, "angle_between_them_°": 159, "principal_axes": [{"axis": "-0.58 -0.63 -0.52", "force_constant_eV/Å²": 20.7, "own_wavenumber_cm⁻¹": 544, "quartiles_cm⁻¹": [330, 640, 640]}, {"axis": "0.00 -0.64 0.77", "force_constant_eV/Å²": 1.55, "own_wavenumber_cm⁻¹": 149, "quartiles_cm⁻¹": [70, 130, 140]}, {"axis": "-0.81 0.45 0.37", "force_constant_eV/Å²": 0.66, "own_wavenumber_cm⁻¹": 97, "quartiles_cm⁻¹": [20, 80, 130]}]}, {"atom": "Si#1", "neighbours_Å": {"F#2": 1.688, "Ge#5": 2.373, "Ge#4": 2.373, "Ge#6": 2.374}, "principal_axes": [{"axis": "-0.57 -0.75 -0.33", "force_constant_eV/Å²": 20.4, "own_wavenumber_cm⁻¹": 446, "quartiles_cm⁻¹": [330, 330, 640]}, {"axis": "-0.80 0.60 0.00", "force_constant_eV/Å²": 14.6, "own_wavenumber_cm⁻¹": 376, "quartiles_cm⁻¹": [410, 410, 410]}, {"axis": "-0.20 -0.26 0.94", "force_constant_eV/Å²": 14.3, "own_wavenumber_cm⁻¹": 372, "quartiles_cm⁻¹": [410, 410, 410]}]}], "bonds_by_method_with_64_sites_and_one_k_point_Å": {"Si#1–F#2": {"r²SCAN": 1.686, "HSE06": 1.684, "PBEsol": 1.707, "RPBE": 1.713}}, "host_crystal": {"primitive_cell_Å": ["0.0000 2.8289 -2.8289", "-2.8285 -2.8288 0.0000", "0.0000 2.8289 2.8289"], "supercell_matrices": {"64 sites": [[2, 4, 2], [2, 0, 2], [2, 0, -2]]}}, "run_times": ["r²SCAN relaxation, force constants and local modes, in VASP, in the small cell, on a 2×2×2 k-mesh (65 atoms): 9,316 s on 32 vCPUs (AMD EPYC).", "r²SCAN relaxation and displacements, in VASP, in the small cell (65 atoms): 2,154 s on 16 vCPUs (AMD EPYC).", "HSE06 relaxation and displacements, in VASP, in the small cell (65 atoms): 5,912 s on 32 vCPUs (AMD EPYC).", "PBEsol relaxation and displacements, in VASP, in the small cell (65 atoms): 1,408 s on 16 vCPUs (AMD EPYC).", "RPBE relaxation and displacements, in VASP, in the small cell (65 atoms): 1,248 s on 16 vCPUs (AMD EPYC).", "r²SCAN single point at another spin, in VASP, in the small cell (65 atoms): 140 s on 32 vCPUs (AMD EPYC)."]}